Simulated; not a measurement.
{"formula": "ZrTi2InN", "space_group": "P4/mmm", "property": "orbital make-up of the electronic states", "method": {"name": "r²SCAN, with Löwdin's projections of the states", "program": "our DFT code", "known_error": "In our tests on 61 crystals, our DFT code and VASP agreed within 0.05 eV on a centre and 1 point on a share nine times in ten, but another choice of orbitals often changes a share by 10 to 60% of itself, and typically moves a centre by 0.1 eV, or by 0.3 for an early metal's d and 0.7 for a metal's p."}, "notes": ["Our DFT code projects the states on free atoms' orbitals, made orthogonal by Löwdin's method, and our own script averages over energy, so counts and shares are approximate.", "A shell's centre is the mean energy of the middle 80% of its filled states, over all its element's atoms, and its marks are the means around their 10% and 90% points. Its count includes its share of the bonds, so a formally empty shell has one too.", "What a shell has below the lowest energy that is counted, as in the 2s bands of N, O and F, is left out, so its count can be short.", "Energies are from the Fermi level, and states are counted down to −12 eV, or −17 for In 5s. A shell may have gaps between its marks, so its centre is a mean and needn't be a level. Weight in a distant band can pull a mark far out, and the centre too.", "Densities of states are of both spins, and are converged to about 5%, except beside narrow peaks and in dips. Those at the Fermi level are averaged over about 0.1 eV, so beside a steep edge they take in its tail.", "The rest of the states lies in shells that aren't named, such as most elements' outer s, or in no orbital, as between the atoms. Most metals' empty p shells aren't projected on, so their neighbours' counts and shares take in part of that weight.", "These states are calculated without spin–orbit coupling, which would split In 5p."], "caution": "The crystal's structure or ground state is in some doubt; see the notes after the results.", "structure": {"cell": {"a": 4.173, "c": 4.59}, "sites": [["Zr", "1a", 0, 0, 0], ["Ti", "2e", 0, 0.5, 0.5], ["In", "1c", 0.5, 0.5, 0], ["N", "1b", 0, 0, 0.5]], "relaxed_in": "r²SCAN", "starting_structure": "a calculated one from the Alexandria database"}, "values": {"filled_shells": {"Zr 4d": {"electrons_per_atom": 3.1, "centre_eV": -2.35, "lower_mark_eV": -6.0, "upper_mark_eV": -0.4}, "Ti 3d": {"electrons_per_atom": 2.7, "centre_eV": -1.95, "lower_mark_eV": -5.6, "upper_mark_eV": -0.3}, "In 5s": {"electrons_per_atom": 1.1, "centre_eV": -6.65, "lower_mark_eV": -7.6, "upper_mark_eV": -4.8}, "In 5p": {"electrons_per_atom": 2.6, "centre_eV": -2.58, "lower_mark_eV": -4.7, "upper_mark_eV": -1.7}, "N 2p": {"electrons_per_atom": 4.1, "centre_eV": -5.26, "lower_mark_eV": -6.6, "upper_mark_eV": -4.0}}, "states_at_the_fermi_level_per_eV_per_atom": 0.45, "mean_states_per_eV_per_atom_in_ranges_from_the_fermi_level": {"−1.5 to 0 eV": 0.54, "−0.3 to 0 eV": 0.5, "0 to 0.3 eV": 0.76, "0 to 1.5 eV": 0.85}, "shares_at_the_fermi_level_percent": {"Ti 3d": 65, "Zr 4d": 22, "In 5p": 4, "N 2p": 3, "the rest": 6}, "states_at_the_fermi_level_per_eV_per_atom_of_its_element": {"Zr 4d": 0.49, "Ti 3d": 0.73, "In 5s": 0.004, "In 5p": 0.082, "N 2p": 0.056}}, "ground_state": {"method": "r²SCAN", "program": "our DFT code", "energy_above_hull_meV_per_atom": 59, "magnetic_order": "antiferromagnetic"}, "notes_on_the_results": {"notes": ["Within 1.5 eV of the Fermi level the density of states, per eV and atom and averaged over about 0.1 eV, is highest (1.06) at +0.90 eV. Within 1.5 eV of the Fermi level it is lowest (0.33) at the lower end of that range.", "The remaining notes are on the crystal's structure and ground state.", "Only some starts reach its moments, and DFT often gives such a metal moments that the real one lacks, so this one's may not be real."]}, "run_times": {"this_property": ["Our DFT code, r²SCAN single point with density of states (10 atoms, 288 k-points, 1,694-point k-mesh for the density of states, spin-polarised): 59 s on 16 vCPUs (AMD EPYC)."]}}